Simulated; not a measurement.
{"formula": "U2PS", "space_group": "R-3m", "property": "magnetic ground state among collinear orders", "method": {"name": "r²SCAN", "program": "dft", "known_error": "On compounds of Ce, Yb and the actinides in our tests, it told rightly whether a magnet has a net moment or is an antiferromagnet in 29 of 41, and gave moments to 30 of 43 that have no magnetic order. Its competing phases and elements may have used any of our builds. Put on one zero, their energies agreed within 0.13 meV per atom in nine of ten, but about one magnetic run in fifty ended in another state."}, "notes": ["The moments are spins alone, and a site's is that within a sphere whose radius is about 0.4 of its atom's shortest bond.", "The values with spin–orbit coupling rest on a further run, with no atom moved and the spins started along c. All the others leave it out. A small change in an actinide's spin doesn't show that the coupling matters little.", "The polarisation is averaged over about 0.1 eV.", "A partly filled 5f shell has several states in r²SCAN, and a calculation can end in one that is up to 0.1 eV per atom above the lowest, with another gap and another ranking of the magnetic orders. In our tests, r²SCAN's volumes for metals with moments on uranium ran from 4% too small to 7% too large.", "The moments on uranium are the spins alone, without the orbital moment, which opposes the spin and is usually as large or larger. The real moments on uranium, and their order, may be quite different, and in many such metals they vanish.", "The fillings of the 5f orbitals in these states weren't compared, so some of the difference between them may not be a coupling of the spins.", "DFT can miss strong correlation in the 5f bands of uranium, so the real states at the Fermi level may be quite different.", "r²SCAN can give a metal moments that are too large, or that the real one lacks, and can choose the wrong order."], "caution": "Some of these results are doubtful; see the notes after them.", "structure": {"cell": {"a": 4.095, "c": 18.584}, "sites": [["U", "6c", 0, 0, 0.2503], ["P", "3a", 0, 0, 0], ["S", "3b", 0, 0, 0.5]], "relaxed_in": "r²SCAN", "starting_structure": "a calculated one from the Alexandria database"}, "values": {"magnetic_order": "ferromagnetic", "kind_of_order_is_decided_in_this_method": true, "net_moment_μB_per_formula_unit": 5.33, "magnetisation_T": 0.69, "site_moments_μB": {"U": 2.28, "P": -0.08, "S": -0.05}, "spin_polarisation_at_fermi_level_percent": 8, "with_spin_orbit": {"sizes_of_spin_moments_μB": {"U": 2.06}, "net_spin_moment_μB_per_formula_unit": 4.88}, "without_it_on_the_same_k_points": {"sizes_of_spin_moments_μB": {"U": 2.27}, "net_spin_moment_μB_per_formula_unit": 5.33}, "list_of_orders": [{"order": "parallel spins", "energy_meV_per_magnetic_atom": 0}, {"order": "spins opposed in 1/6 of the U–U pairs at 3.89 Å, 1/6 at 3.91 Å and half at 5.65 Å", "energy_meV_per_magnetic_atom": 46}, {"order": "spins opposed in 1/3 of the U–U pairs at 3.89 Å, 1/3 at 3.91 Å and all at 5.65 Å", "energy_meV_per_magnetic_atom": 73}, {"order": "spins opposed in 1/3 of the U–U pairs at 3.89 Å, 2/3 at 3.91 Å and half at 5.65 Å", "energy_meV_per_magnetic_atom": 103}]}, "ground_state": {"method": "r²SCAN", "program": "dft", "energy_above_hull_meV_per_atom": 0}, "notes_on_the_results": {"notes": ["By their coarse meshes of k-points, the list's energies can be several meV off.", "The pairs that S bridges at over 140° are U–S–U at 5.66 Å (180°).", "This is the lowest state found from ten collinear starts. The list's distances and energies, per U, are from rougher runs with fewer k-points, on the structure relaxed from parallel spins. With the two compared states relaxed and with the full k-points, the best other state of short period (spins opposed in 1/3 of the pairs at 3.89 Å, 1/3 at 3.91 Å and all at 5.65 Å) lies 34 meV per U higher. An order that turns over less often, as with two layers up and two down, or unevenly, as with one spin in four, lies closer to parallel spins, at +14.8 meV per U with the full k-points, but isn't counted as the best other state. The list leaves out further states, from +113 up.", "The best other state, which lay at +73 meV per U in the rougher runs, has relaxed into a structure that differs from the ground state's by a strain of up to 5.1%. A start with parallel spins that is relaxed from there reaches no clearly lower form."]}}